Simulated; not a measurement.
{"formula": "VRhAl2", "space_group": "P4/mmm", "property": "plasma frequency and Fermi velocity", "method": {"name": "r²SCAN", "program": "The DFT code and BoltzTraP2 26.3.1", "known_error": "In our tests on 28 metals, its plasma frequencies missed the measured ones by 13% in the median and were mostly too high, most of all in the magnets Fe and FeSn, at 1.7 and 2.6 times the measured."}, "notes": ["BoltzTraP2 interpolated the bands from 525 irreducible k-points. The sums over the Fermi surface are at 300 K, without spin–orbit coupling. The plasma frequency is Drude's, unscreened. All electrons are taken to have one mean free path λ, which isn't calculated. Correlations that make electrons heavier are left out.", "These are the figures of the magnetic order that is given, and can change much with that order."], "caution": "The crystal's structure or ground state is in some doubt; see the notes after the results.", "values": {"plasma_frequency_eV": 2.65, "rms_fermi_velocity_1e5_m_per_s": 2.34, "resistivity_times_mean_free_path_1e-16_ohm_m2": 19.9, "lowest_plasma_frequency_eV": 2.57, "highest_plasma_frequency_eV": 2.69, "resistivity_times_mean_free_path_along_best_axis_1e-16_ohm_m2": 17.3, "resistivity_times_mean_free_path_along_worst_axis_1e-16_ohm_m2": 28.5}, "structure": {"cell": {"a": 2.946, "c": 6.467}, "sites": [["V", "1a", 0, 0, 0], ["Rh", "1b", 0, 0, 0.5], ["Al", "2h", 0.5, 0.5, 0.2698]], "relaxed_in": "r²SCAN", "starting_structure": "a calculated one from the Alexandria database"}, "ground_state": {"method": "r²SCAN", "program": "dft", "energy_above_hull_meV_per_atom": 70, "magnetic_order": "antiferromagnetic"}, "notes_on_the_results": {"notes": ["The plasma frequency is 2.69 eV in the ab plane and 2.57 along c, with a root mean square of 2.65. On their own k-mesh, these sums have 0.69 states per eV and atom at the Fermi level.", "The resistivity times λ is 17.3 × 10⁻¹⁶ Ω m² in the ab plane and 28.5 along c, with a harmonic mean of 19.9.", "The remaining notes are on the crystal's structure and ground state.", "Only some starts reach its moments, and DFT often gives such a metal moments that the real one lacks, so this one's may not be real."]}, "run_times": {"this_property": ["r²SCAN single point with band energies, 5 runs (8 atoms, 800 k-points, spin-polarised): from 14 s (bands at 87 k-points) to 20 s (bands at 525 k-points) on 16 vCPUs (AMD EPYC), summing to 79 s.", "BoltzTraP2, band interpolation and Boltzmann transport, 3 runs (8 atoms): from 4 s (12 bands, 87 irreducible k-points) to 6 s (14 bands, 525 irreducible k-points) on 4 vCPUs (AMD EPYC), summing to 15 s.", "Together these used 22 vCPU-minutes."]}}